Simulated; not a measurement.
{"formula": "MnCoSb", "space_group": "P4/nmm", "property": "electric field gradients and quadrupole couplings", "method": {"name": "r²SCAN", "program": "dft", "known_error": "In our tests on 74 crystals, none a known magnet or with a U, 83 quadrupole couplings lay typically 10% from the measured ones, but small ones can be far off, and in four salts with nearly degenerate d orbitals Fe's Mössbauer splittings were mostly 1.6 to 3 times too large."}, "notes": ["The gradients are for atoms at rest. Vzz is the tensor's principal value of largest size. A coupling is the size of eQVzz/h, for the isotope's tabulated quadrupole moment Q (Stone, IAEA, INDC(NDS)-0833, 2021).", "Spin–orbit coupling is left out, which can move the gradients at and beside Sb. In our tests it moved some heavy elements' by next to nothing, and Bi's in Bi₂Se₃ by over half.", "The gradients are those of the magnetic state, whose order, uneven filling of the orbitals or slight distortion can give a site a gradient or an asymmetry that the structure's symmetry forbids. Where it makes a site's atoms differ, the largest is given. An NQR line leaves out the hyperfine field of that order, which would split it.", "The remaining notes are on the crystal's structure and ground state.", "r²SCAN puts the magnetic metals Cr, Fe and Co too low in energy beside many of their compounds, so one that has been made can seem unstable, most of all where that element is among its competing phases.", "r²SCAN can give a metal moments that are too large, or that the real one lacks, and can choose the wrong order.", "r²SCAN's large moments on Mn made several metals' volumes over 5% too large in our tests."], "caution": "Some of these results are doubtful; see the notes after them.", "values": {"sites": {"Mn": {"Vzz_1e21_V_per_m2": 0.53, "asymmetry": 0.0, "isotope": "55Mn", "quadrupole_coupling_size_MHz": 4.23, "highest_NQR_line_MHz": 1.27}, "Co": {"Vzz_1e21_V_per_m2": -2.66, "asymmetry": 0.0, "isotope": "59Co", "quadrupole_coupling_size_MHz": 27.1, "highest_NQR_line_MHz": 5.8}, "Sb": {"Vzz_1e21_V_per_m2": -7.75, "asymmetry": 0.0, "Vzz_axis": "along c (towards a neighbouring Mn)", "isotope": "121Sb", "quadrupole_coupling_size_MHz": 102, "highest_NQR_line_MHz": 30.5}}}, "structure": {"origin_choice": 2, "cell": {"a": 4.102, "c": 5.971}, "sites": [["Mn", "2c", 0.25, 0.25, 0.2533], ["Co", "2a", 0.75, 0.25, 0], ["Sb", "2c", 0.25, 0.25, 0.7317]], "relaxed_in": "r²SCAN", "starting_structure": "a calculated one from the Open Quantum Materials Database"}, "ground_state": {"method": "r²SCAN", "program": "dft", "energy_above_hull_meV_per_atom": 17, "magnetic_order": "ferromagnetic"}, "notes_on_the_results": {"notes": ["By Löwdin's projections, Sb's p orbital along the axis of Vzz holds 1.35 electrons, and the two across it 1.26 each on average. These counts move charge from anions to cations, so they compare only between sites with like neighbours, and to about 0.03 electron. In our tests an imbalance of under 0.2 electron followed the gradient poorly.", "At Mn and Co, a coarser mesh of k-points may change the gradient by up to a quarter, or by 0.04 × 10²¹ V/m² where it is small.", "The remaining notes are on the crystal's structure and ground state.", "The crystal lies 17 meV per atom above another structure of this formula, one from the Materials Project in space group Fm-3m."]}, "run_times": {"this_property": ["r²SCAN single point with electric field gradients, 2 runs (6 atoms, spin-polarised): 42 s (1,792 k-points) and 52 s (3,920 k-points) on 16 vCPUs (Intel Xeon).", "r²SCAN single point (6 atoms, 864 k-points, spin-polarised): 1.7 min on 4 vCPUs (Intel Xeon).", "Together these used 32 vCPU-minutes."]}}